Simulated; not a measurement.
{"formula": "Ta2O3(TeO3)2", "space_group": "P2_1/c", "property": "point defect", "of": {"defect": "F on O's site", "site": ["O", "4e", 0.2845, 0.065, 0.9104]}, "method": {"name": "HSE06 supercell at one k-point, with the atoms held where r²SCAN left them after a search in PBEsol, and corrected for its size", "program": "VASP 6.6.1, with our DFT code for the band gap and the permittivities, and pydefect 0.10.1 for the correction"}, "notes": ["A charge more negative than −1 would be unusual for this defect, and isn't counted. Its last electrons may be trapped on the host's atoms beside it.", "Only the nearest neighbours are listed, so longer bonds may be left out.", "In such a compound of Ta, HSE06's gap may be too wide as well as too narrow, and the levels' depths err with it.", "The remaining notes are on the crystal's structure and ground state.", "In a wide-gap oxide of Ti, V, Nb, Ta, Mo or W, the gap in r²SCAN is typically 0 to 15% below the measured edge of absorption, by our tests."], "caution": "Some of these results are doubtful; see the notes after them.", "values": {"host_band_gap_eV": 4.67, "stable_charges": [1, -1], "further_charges_may_be_stable": true, "transition_levels": [{"charges": "+1/-1", "above_valence_band_eV": 3.75, "below_conduction_band_eV": 0.93}]}, "structure": {"cell": {"a": 7.155, "b": 7.557, "c": 14.731, "beta": 102.78}, "sites": [["Ta", "4e", 0.0538, 0.2011, 0.9329], ["Ta", "4e", 0.3671, 0.0042, 0.5986], ["Te", "4e", 0.1292, 0.6367, 0.8162], ["Te", "4e", 0.461, 0.064, 0.8338], ["O", "2a", 0, 0, 0], ["O", "2d", 0.5, 0, 0.5], ["O", "4e", 0.0946, 0.5923, 0.6886], ["O", "4e", 0.1142, 0.0977, 0.3531], ["O", "4e", 0.1751, 0.6705, 0.0526], ["O", "4e", 0.2076, 0.196, 0.5439], ["O", "4e", 0.2771, 0.0487, 0.7202], ["O", "4e", 0.2845, 0.065, 0.9104], ["O", "4e", 0.3986, 0.657, 0.8327], ["O", "4e", 0.4803, 0.1914, 0.3284]], "relaxed_in": "r²SCAN", "starting_structure": "a measured one from the Crystallography Open Database"}, "ground_state": {"method": "r²SCAN", "program": "our DFT code", "energy_above_hull_meV_per_atom": 0, "magnetic_order": "none"}, "notes_on_the_results": {"notes": ["Charges from +1 to −3 were calculated, in a supercell of 104 atoms whose images lie 10.4 Å apart. There, at one mean-value k-point, away from Γ, VASP relaxed 22 defect structures with PBEsol, and then, with r²SCAN, the best at each charge that the defect held. A relaxation stops, often at its first step in the second functional, once it is predicted to gain under 4 meV more in the first or 8 meV in the second, and that gain is counted. One that runs out of steps may have up to 50 meV left. The size correction (after Kumagai and Oba) uses a static permittivity of 20 to 27 by axis. Of three sites it is on the one that is lowest at a charge of +1, by 0.02 and 0.20 eV in PBEsol. Its other charges were started only there, and on another site its levels may differ. Of the ten sites that O has, only three were calculated.", "VASP then ran HSE06 on six of the defect's structures and on the perfect cell, with the atoms held. Those are the states that were stable in r²SCAN or might become so, and the hybrid hasn't tested any other charge. The valence-band top is the perfect cell's highest level, moved by r²SCAN's step from its k-point to the true top, and the gap of 4.7 eV is HSE06's by our DFT code. These values leave out spin–orbit coupling, which narrows the ground state's gap by 0.10 eV.", "The study in r²SCAN has these doubts. At a charge of −3, but for the move of the conduction-band bottom to HSE06's, electrons are bound hardly more deeply than in the perfect crystal, if at all, and may lie on the host. So that charge isn't counted. By this method an electron also traps itself in the perfect crystal, by 0.43 eV, so no more than the rest of its depth binds it to the defect. Whether a charge more negative than −1 is stable isn't known, since that turns on an energy that this method can't give. The hybrid ran only on its structures, so a level beside a charge of −3 isn't settled here either.", "As the Fermi level rises through the gap, the defect's charge seems to go from +1 to −1, then −3. (+1/−1) lies 3.75 eV above the valence-band top and 0.93 eV below the conduction-band bottom. It takes more than one electron at once (negative U), and there the charge 0 lies 0.16 eV higher. (−1/−3) isn't settled, and came out 4.08 eV above the valence-band top and 0.59 eV below the conduction-band bottom. It takes more than one electron at once (negative U), and there the charge −2 lies 0.40 eV higher.", "Counting from the valence-band top, the study from r²SCAN's energies, in the same gap, has (+1/0) at 3.40 eV; (0/−1) unsettled at 3.91 eV; (−1/−3) at 3.99 eV. That study's energy at a charge of 0 isn't plain r²SCAN's, whose self-interaction tends to spread a carrier. The trapped electron's energy is taken from its orbital, as calculated in the same structure without that carrier. Not all of that study's levels are settled.", "At a charge of +1, it has 1 Te at 2.12 Å and 1 Ta at 2.23 Å, where O had 1 Te at 1.87 Å and 1 Ta at 2.03 Å. At a charge of −1, it has 1 Ta at 2.18 Å, 1 Te at 2.32 Å and 1 O at 2.43 Å, where O had 1 Te at 1.87 Å and 1 Ta at 2.03 Å, and lies 1.4 Å off the site. At a charge of −3, it has 1 Ta at 1.97 Å, where O had 1 Te at 1.87 Å and 1 Ta at 2.03 Å (of which 1 Te is now 2.64 Å away), and lies 0.3 Å off the site.", "With self-interaction taken out, the study in r²SCAN traps an electron 1.28 eV from the conduction-band bottom, at a charge of 0. Methods can differ by half an eV or more on such a carrier, even on one structure."], "on_the_method": {"known_error": "Twenty donors' levels were 0.13 eV from measured ones on average, but the eight deeper than 0.1 eV were 0.3 off and the worst 1.2."}}, "run_times": {"this_property": ["Our DFT code, r²SCAN single point (52 atoms, 18 k-points): 15 s on 16 vCPUs (Intel Xeon).", "Our DFT code, HSE06 single point with band energies (52 atoms, 8 k-points, bands at 2 k-points): 2.1 min on 32 vCPUs (AMD EPYC).", "Our DFT code, r²SCAN single point with band energies (52 atoms, 24 k-points, bands at 4 k-points): 11 s on 16 vCPUs (AMD EPYC).", "Our DFT code, r²SCAN DFPT Γ-point phonons, permittivity and Born charges with their ground state (52 atoms, 18 k-points, further k-points of its own for the field's response): 2.8 min on 16 vCPUs (AMD EPYC).", "pydefect, finite-size charge corrections, 31 runs: 1 to 3 s each on 4 vCPUs (AMD EPYC), summing to 64 s.", "Its runs, timed or not, include those on the perfect crystal, and the semilocal search for the defect's structures."]}}